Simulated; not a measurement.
{"formula": "Mg4TiN4", "space_group": "P-1", "property": "point defect", "of": {"defect": "interstitial Ti"}, "method": {"name": "HSE06 supercell at one k-point, with the atoms held where r²SCAN left them after a search in PBEsol, and corrected for its size", "program": "VASP 6.6.1, with our DFT code for the band gap and the permittivities, and pydefect 0.10.1 for the correction"}, "notes": ["Charges from +4 to +2 were calculated, in a supercell of 72 atoms whose images lie 10.2 Å apart. There, at one mean-value k-point, away from Γ, VASP relaxed 24 defect structures with PBEsol, and then, with r²SCAN, the best at each charge that the defect held. A relaxation stops, often at its first step in the second functional, once it is predicted to gain under 4 meV more in the first or 8 meV in the second, and that gain is counted. One that runs out of steps may have up to 50 meV left. The size correction (after Kumagai and Oba) uses a static permittivity of 11.7 to 13.0 by axis.", "The remaining notes are on the crystal's structure and ground state.", "The gap in r²SCAN is typically 20 to 30% too narrow, by our tests."], "caution": "Some of these results are doubtful; see the notes after them.", "structure": {"cell": {"a": 5.424, "b": 5.443, "c": 8.218, "alpha": 70.68, "beta": 83.59, "gamma": 68.87}, "sites": [["Mg", "2i", 0.2267, 0.3235, 0.2957], ["Mg", "2i", 0.2366, 0.5549, 0.9259], ["Mg", "2i", 0.242, 0.9793, 0.0867], ["Mg", "2i", 0.2548, 0.7401, 0.5028], ["Ti", "2i", 0.2222, 0.1072, 0.7301], ["N", "2i", 0.0063, 0.9148, 0.696], ["N", "2i", 0.01, 0.309, 0.8792], ["N", "2i", 0.3404, 0.3196, 0.5267], ["N", "2i", 0.4929, 0.8088, 0.8915]], "relaxed_in": "r²SCAN", "starting_structure": "a calculated one from the Materials Project"}, "values": {"host_band_gap_eV": 2.78, "stable_charges": null, "transition_levels": [{"charges": "+4/+3", "above_valence_band_eV": 1.06, "below_conduction_band_eV": 1.73}, {"charges": "+3/+2", "above_valence_band_eV": 1.86, "below_conduction_band_eV": 0.92}, {"charges": "+2/+1", "above_valence_band_eV": null, "below_conduction_band_eV": null}, {"charges": "+1/0", "above_valence_band_eV": null, "below_conduction_band_eV": null}]}, "ground_state": {"method": "r²SCAN", "program": "our DFT code", "energy_above_hull_meV_per_atom": 34, "magnetic_order": "none"}, "notes_on_the_results": {"notes": ["VASP then ran HSE06 on three of the defect's structures and on the perfect cell, with the atoms held. Those are the states that were stable in r²SCAN or might become so, with any other spin that lay lowest in PBEsol but that neither of the two could hold, and the hybrid hasn't tested any other charge. The valence-band top is the perfect cell's highest level, moved by r²SCAN's step from its k-point to the true top, and the gap of 2.8 eV is HSE06's by our DFT code.", "As the Fermi level rises through the gap, the defect's charge seems to go from +4 to +3, then +2, then +1, then 0. (+4/+3) lies 1.06 eV above the valence-band top and 1.73 eV below the conduction-band bottom. (+3/+2) lies 1.86 eV above the valence-band top and 0.92 eV below the conduction-band bottom. (+2/+1) isn't settled: at a charge of +1, its electron might trap itself in so polar a crystal, and no distortion that would trap it was calculated. (+1/0) isn't settled: at a charge of +1, its electron might trap itself in so polar a crystal, and no distortion that would trap it was calculated. It isn't known whether the defect can turn negative.", "At a charge of +4, it has 4 N at 1.89 to 1.98 Å, and one Mg atom has moved 2.4 Å away from it. At a charge of +3, with one unpaired electron and 78% of the atoms' spin on one Ti, it has 4 N at 1.89 to 2.26 Å, and one Mg atom has moved 3.1 Å away from it. At a charge of +2, it has 2 N at 1.87 to 1.91 Å, and one Mg atom has moved 3.1 Å away from it.", "Where Ti has a partly filled d or f shell, its levels are less sure, since its structures and spins come from semilocal functionals, and a hybrid too can misplace such a shell. At charges of +4 and +2, nine of the structures began with this Ti exchanged with a nearby Mg. Low-lying results were relaxed at neighbouring charges too. The promising ones were relaxed with r²SCAN too, and were to count only where they lay over 0.05 eV below the best other structure. In VASP's runs with r²SCAN, those led to a lower structure than the rest of the search did, by 0.58 eV at +3 and 0.73 eV at +2. At +3 and +2 this Ti has taken the place of one Mg, and lies 0.11 to 0.22 Å from that site. So the defect is there really Ti on Mg's site, with an interstitial Mg 3.26 to 3.35 Å away. At +3 that Mg has 4 N at 1.98 to 2.39 Å and 1 Mg at 2.42 Å. No barrier between the forms was calculated, so a higher one may persist, with other levels. With a shallow or a trapped carrier, the defect keeps the form that it has at the charge which binds that carrier. Once this Ti has the site of one Mg, and that atom lies about 4.2 Å away or more, the two are taken as separate defects, and aren't counted here. In PBEsol such a pair lies below the structure that is counted, by about 0.1 eV at +4, with the Mg 4.4 Å away. So there, and perhaps at other charges, the defect is only metastable. Once it has parted, its energies, levels and stable charges would be those two defects', and not these.", "Each charge's spin was chosen at a k-point that splits degenerate levels, and in PBEsol unless another came close there, so a higher one may be the true one. Only its likeliest places were calculated, so a lower one may have been missed. At a charge of +4 it has pushed one Mg so far that it may have taken that atom's site, and left that atom as the interstitial. The two may then cost less apart. Only the nearest neighbours are listed, so longer bonds may be left out.", "HSE06 often makes so wide a gap too narrow, by a few tenths of an eV or, in the widest, by over 2 eV, so levels may lie further from one edge or both than is given, and one just inside the true gap may be missed."], "on_the_method": {"known_error": "This sort of defect wasn't checked systematically, but donors' levels deeper than 0.1 eV were 0.3 eV from measured ones on average, and anion vacancies' 0.5 eV."}}, "run_times": {"this_property": ["Our DFT code, r²SCAN single point (18 atoms, 60 k-points): 14 s on 4 vCPUs (Intel Xeon 6975P-C).", "Our DFT code, HSE06 single point with band energies (18 atoms, 60 k-points, bands at 1 k-point): 93 s on 16 vCPUs (Intel Xeon).", "Our DFT code, r²SCAN single point with band energies (18 atoms, 120 k-points, bands at 4 k-points): 26 s on 4 vCPUs (Intel Xeon Platinum 8488C).", "Our DFT code, r²SCAN DFPT Γ-point phonons, permittivity and Born charges with their ground state (18 atoms, 75 k-points, further k-points of its own for the field's response): 61 s on 16 vCPUs (AMD EPYC).", "pydefect, finite-size charge corrections, 36 runs: 2 to 5 s each on 4 vCPUs, summing to 1.9 min.", "Its runs, timed or not, include those on the perfect crystal, and the semilocal search for the defect's structures."]}}